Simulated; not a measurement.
{"formula": "NaOsO3", "space_group": "Pnma", "property": "relaxed structure and ground state", "method": {"name": "PBE0", "program": "dft", "in_general": "The crystal is relaxed with density functional theory in a plane-wave PAW code, using PBE0, a hybrid functional with a quarter of exact exchange, with spin. DFT starts from a learned potential's guess (PET-MAD or PET-OMat) where that lies near the starting structure, and from the starting structure too where the guess goes far. A few collinear magnetic orders are tried wherever a moment survives, and the relaxation keeps the starting symmetry unless such an order lowers it. All this is at 0 K, for perfectly ordered crystals, without zero-point energy, spin–orbit coupling, a Hubbard U or long-range dispersion forces. Here r²SCAN relaxes each crystal first and searches its magnetic orders. PBE0 then relaxes it again on a coarser k-mesh, and its energy is corrected to the usual mesh by the change that r²SCAN shows between the two. In HSE06, where we tested it, that leaves an error of about 2 meV per atom in an insulator, and up to 20 in a metal. Where both functionals give a crystal no moments and a gap of over 0.15 eV, and r²SCAN shows that the coarser mesh displaces its structure, that is corrected in the same way."}, "values": {"volume_Å3_per_atom": 10.8, "density_g_per_cm3": 8.03, "formation_energy_eV_per_atom": -1.273, "band_gap_eV": 2.49, "least_direct_gap_eV": 2.55, "magnetic_order": "antiferromagnetic", "net_spin_moment_μB_per_formula_unit": 0.0, "largest_atomic_spin_moment_μB": 1.25}, "structure": {"cell": {"a": 5.367, "b": 7.562, "c": 5.322}, "sites": [["Na", "4c", 0.0315, 0.25, 0.4932], ["Os", "4a", 0, 0, 0], ["O", "4c", 0.488, 0.25, 0.5745], ["O", "8d", 0.2121, 0.5379, 0.7109]], "relaxed_in": "PBE0", "starting_structure": "a calculated one from the Materials Project", "before_relaxation": {"space_group": "Pnma", "cell": {"a": 5.4, "b": 7.564, "c": 5.301}, "sites": [["Na", "4c", 0.0426, 0.25, 0.4888], ["Os", "4a", 0, 0, 0], ["O", "4c", 0.4769, 0.25, 0.5874], ["O", "8d", 0.2069, 0.5451, 0.7044]]}}, "notes_on_the_results": {"notes": ["Relaxed NaOsO₃: space group Pnma, 20 atoms in the primitive cell, 10.80 Å³ per atom, 8.03 g/cm³", "Neighbours: Na has 10 O at 2.31 to 3.03 Å [2 more O at 3.19 Å]. Os has 6 O (4 at 1.93 and 2 at 1.94 Å) [OsO₆ octahedron]. O1 has 2 Os at 1.93 Å (156° apart) and 4 Na (2 at 2.31 to 2.49 and 2 at 2.95 to 3.03 Å). O2 has 2 Os at 1.93 and 1.94 Å (156° apart) and 3 Na (1 at 2.34, 1 at 2.59 and 1 at 2.65 Å). The shortest Na–Os distance is 3.15 Å, Na–Na 3.73 Å and Os–Os 3.78 Å.", "Formation energy: −1.273 eV per atom, from bcc Na (space group Im-3m), hcp Os (space group P6_3/mmc) and O₂ molecules.", "Magnetism: antiferromagnetic, with no net moment. Spins are opposed in all of the Os–Os pairs at 3.78 Å and in none at 5.32 Å. The spins form alternating (110) layers, 2.2 Å apart. The pairs that O bridges at over 140° are Os–O–Os at 3.78 Å (156°), all opposed. The moments within atomic spheres, whose radii are about 0.4 of each atom's shortest bond and so grow with it, are Os ±1.25 μB. r²SCAN searched the magnetic orders from 18 collinear starts, and its best with opposed spins was then relaxed in PBE0, as were parallel spins. In PBE0 it lies 480 meV per Os below them. Only one of the two has a gap, so they may differ in the state of their orbitals and not just in the coupling of their spins. Their moments differ in size, with 0.95 μB on an atom of Os for parallel spins and 1.25 for opposed, so they may differ in their spin state too. So that difference isn't given as the energy between orders. In r²SCAN itself, the best order with opposed spins lies 201 meV per Os below parallel spins. The parallel state has little or no gap there.", "r²SCAN had relaxed the crystal to 10.80 Å³ per atom.", "Band gap (PBE0): 2.49 eV, indirect, from a point near k = (0.15, 0.01, 0.04) to a point near k = (0.26, 0.02, 0.26). At their nearest, the two edges' k-points lie 0.30 Å⁻¹ apart. The least direct gap is 2.55 eV, at a point near k = (0.26, 0.02, 0.26). On this structure r²SCAN's gap is 0.62 eV, from a point near k = (0.02, 0.11, 0.19) to a point near k = (0.26, 0.02, 0.26), and its least direct gap is 0.66 eV. Here k is in the reciprocal axes of the conventional cell."]}, "run_times": {"this_calculation": ["r²SCAN single point, 9 runs (20 atoms): from 11 s (96 k-points, light settings) to 26 s (96 k-points, spin-polarised, light settings) on 4 vCPUs, summing to 2.8 min.", "r²SCAN single point, 23 runs (spin-polarised): from 7 s (20 atoms, 128 k-points, light settings) to 28 s (40 atoms, 50 k-points, light settings) on 16 vCPUs, summing to 5.8 min.", "r²SCAN relaxation, 8 runs (spin-polarised): from 13 s (20 atoms, 96 k-points, 4 steps) to 56 s (40 atoms, 54 k-points, 6 steps) on 16 vCPUs, summing to 4.8 min.", "r²SCAN single point (20 atoms, 96 k-points, spin-polarised, light settings): 54 s on 16 vCPUs (Intel Xeon).", "PBE0 single point, 2 runs (20 atoms, 32 k-points, spin-polarised): 25 to 64 s each on 16 vCPUs.", "PBEsol+U single point, 13 runs (20 atoms, 18 k-points, spin-polarised): 7 to 9 s each on 4 vCPUs (AMD EPYC), summing to 1.8 min.", "PBE0 single point, 6 runs (20 atoms, 32 k-points, spin-polarised): 78 s to 4.2 min each on 16 vCPUs, summing to 17 min.", "PBEsol+U search for the lowest filling of the orbitals, 2 runs (20 atoms, 18 k-points, spin-polarised, light settings): 2.0 to 2.3 min each on 4 vCPUs (AMD EPYC).", "PBE0 single point, with its SCF unconverged (20 atoms, 32 k-points, spin-polarised): 51 s on 16 vCPUs (AMD EPYC).", "PBE0 relaxation (20 atoms, 32 k-points, spin-polarised, 5 steps): 4.2 min on 16 vCPUs (Intel Xeon).", "PBE0 relaxation (20 atoms, 32 k-points, spin-polarised, 5 steps): 5.3 min on 16 vCPUs (AMD EPYC).", "r²SCAN single point with band energies, 3 runs (20 atoms, 200 k-points, spin-polarised): from 15 s (bands at 101 k-points) to 33 s (bands at 75 k-points) on 16 vCPUs (AMD EPYC), summing to 76 s.", "PBE0 single point with band energies (20 atoms, 32 k-points, bands at 5 k-points, spin-polarised): 56 s on 16 vCPUs (AMD EPYC).", "Together these used 12 vCPU-hours."]}}